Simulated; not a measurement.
{"formula": "LiMgPO4", "space_group": "Pnma", "property": "dielectric response", "method": {"name": "r²SCAN perturbation theory, at 0 K", "program": "dft", "known_error": "In our tests against measurements, in r²SCAN, electronic permittivities of main-group and closed-shell compounds were typically 4% too high (65 crystals), and static ones under 20 were 4% off (85, mostly measured at room temperature)."}, "notes": ["The indices and the reflectance, at normal incidence, hold well below the gap and above the vibrations, and the polarisability is by Clausius and Mossotti's relation. A single permittivity is a mean over directions, and the single index and the reflectance follow from the mean electronic permittivity. The principal indices are listed lowest first, and the birefringence is their spread.", "Tensors have x along a and y in the plane of a and b, and a Born tensor is that of the atom at its site's listed position, with a row for each direction of the field. An element's sites are numbered in the structure's order.", "The listed frequencies are harmonic, at Γ and transverse, with each degenerate set given once. Stability away from Γ wasn't calculated.", "The remaining notes are on the crystal's structure and ground state.", "The gap in r²SCAN is typically 20 to 30% too narrow, by our tests."], "structure": {"cell": {"a": 10.118, "b": 5.891, "c": 4.679}, "sites": [["Li", "4a", 0, 0, 0], ["Mg", "4c", 0.2226, 0.25, 0.4821], ["P", "4c", 0.4057, 0.25, 0.9165], ["O", "4c", 0.0478, 0.25, 0.7012], ["O", "4c", 0.3996, 0.25, 0.242], ["O", "8d", 0.1658, 0.5432, 0.2791]], "relaxed_in": "r²SCAN", "starting_structure": "a measured one from the Crystallography Open Database"}, "values": {"static_permittivity": 7.13, "electronic_permittivity": 2.58, "ionic_permittivity": 4.55, "refractive_index": 1.61, "principal_refractive_indices": [1.6, 1.602, 1.618], "birefringence": 0.018, "reflectance_below_the_gap": 0.054, "electronic_polarisability_Å3_per_formula_unit": 5.74, "static_permittivity_tensor": [[6.99, 0, 0], [0, 7.2, 0], [0, 0, 7.21]], "electronic_permittivity_tensor": [[2.56, 0, 0], [0, 2.57, 0], [0, 0, 2.62]], "born_charges_e": [{"site": "Li", "mean": 1.08, "tensor": [[0.92, -0.2, 0.06], [-0.17, 1.04, -0.11], [-0.02, 0, 1.28]]}, {"site": "Mg", "mean": 2.15, "tensor": [[2.33, 0, 0.06], [0, 2.12, 0], [-0.06, 0, 2.0]]}, {"site": "P", "mean": 3.22, "tensor": [[3.1, 0, 0.03], [0, 3.24, 0], [0.08, 0, 3.32]]}, {"site": "O1", "mean": -1.59, "tensor": [[-2.13, 0, -0.2], [0, -1.29, 0], [-0.12, 0, -1.35]]}, {"site": "O2", "mean": -1.6, "tensor": [[-1.26, 0, 0.1], [0, -1.22, 0], [0.15, 0, -2.34]]}, {"site": "O3", "mean": -1.63, "tensor": [[-1.49, 0.31, 0.23], [0.39, -1.95, -0.19], [0.22, -0.13, -1.46]]}], "infrared_active_frequencies_cm-1": [162, 205, 222, 223, 241, 246, 258, 270, 272, 288, 308, 319, 328, 344, 370, 386, 395, 423, 471, 479, 492, 503, 510, 545, 583, 587, 645, 664, 948, 949, 968, 1046, 1080, 1109, 1151], "permittivity_that_each_adds": [0.04, 0.46, 0.03, 0.02, 0.06, 0.0, 0.24, 0.39, 0.21, 0.28, 0.33, 0.1, 0.26, 0.07, 0.14, 0.4, 0.41, 0.25, 0.08, 0.03, 0.02, 0.12, 0.01, 0.06, 0.04, 0.0, 0.04, 0.01, 0.0, 0.0, 0.19, 0.14, 0.13, 0.01, 0.01], "other_optical_frequencies_cm-1": [122, 127, 142, 174, 189, 192, 203, 206, 208, 222, 225, 242, 269, 271, 272, 274, 282, 307, 345, 348, 349, 361, 381, 409, 423, 424, 449, 455, 459, 460, 555, 588, 594, 600, 620, 639, 653, 952, 956, 976, 1014, 1024, 1025, 1041, 1077, 1090], "highest_polar_longitudinal_frequency_cm-1": 1191}, "measured": ["Measured: static permittivity 6.4 (ceramic, sintered at 950 °C).", "Measured: static permittivity 6.4 (ceramic, microwave, sintered at 950 C for 2 h).", "Measured: static permittivity 6.4 (ceramic, sintered at 950 C for 2 h)."], "ground_state": {"method": "r²SCAN", "program": "dft", "energy_above_hull_meV_per_atom": 0, "magnetic_order": "none"}, "notes_on_the_results": {"notes": ["Of the 4.55 that the ions add to the mean permittivity, 0.46 comes from the vibration at 205 cm⁻¹ (kinetic energy 90% Li), 0.41 from that at 395 cm⁻¹ (55% Mg, 26% O and 19% Li) and 0.40 from that at 386 cm⁻¹ (36% Mg, 33% Li and 31% O). The polar vibrations' mean frequency, weighted by what each adds and taken over inverse squares, is 316 cm⁻¹.", "The lowest optical vibration's kinetic energy is 49% O, 28% P and 13% Li, and the highest one's 56% O and 42% P.", "The structure's symmetry forbids piezoelectricity."]}, "run_times": {"this_property": ["r²SCAN DFPT Γ-point phonons, permittivity and Born charges with their ground state (28 atoms, 36 k-points, further k-points of its own for the field's response): 48 s on 16 vCPUs (AMD EPYC)."]}}